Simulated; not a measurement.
{"formula": "SrPuO3", "space_group": "Pnma", "property": "refractive index and optical absorption", "method": {"name": "r²SCAN by independent particles, moved to HSE06's gap, without excitons, local fields, phonons or spin–orbit coupling", "program": "dft", "known_error": "We have no test on magnets, and in our tests on 54 other crystals with direct gaps over 1.2 eV, it missed the refractive index measured below the gap by 3% on average."}, "notes": ["Spin–orbit coupling, which is left out, splits a partly filled f shell, and may change the gap and this spectrum markedly.", "The onsets share the error of HSE06's gap. We have no test on such magnets, and in our tests on four magnetic dioxides of actinides HSE06 missed the measured gap by 0.3 eV on average.", "The remaining notes are on the crystal's structure and ground state.", "A partly filled 5f shell has several states in r²SCAN, and a calculation can end in one that is up to 0.1 eV per atom above the lowest, with another gap and another ranking of the magnetic orders.", "r²SCAN puts the filled 5f levels of plutonium too high and the empty ones too low, so the real gap may be much wider than r²SCAN's, as it was by 1.5 to 2 eV in our tests of three dioxides.", "r²SCAN can choose the wrong magnetic order, or give one to a crystal that really has none."], "caution": "Some of these results are doubtful; see the notes after them.", "structure": {"cell": {"a": 6.147, "b": 8.557, "c": 5.96}, "sites": [["Sr", "4c", 0.0476, 0.25, 0.4862], ["Pu", "4a", 0, 0, 0], ["O", "4c", 0.4536, 0.25, 0.6034], ["O", "8d", 0.2054, 0.5574, 0.7026]], "relaxed_in": "r²SCAN", "starting_structure": "a calculated one from the Open Quantum Materials Database"}, "values": {"refractive_index_at_long_wavelengths": 2.1, "electronic_permittivity": 4.39, "refractive_index_at_589_nm": 2.2, "refractive_index_at_589_nm_by_polarisation": {"along a": 2.23, "along b": 2.17, "along c": 2.19}, "birefringence_at_long_wavelengths": 0.04, "birefringence_at_589_nm": 0.053, "abbe_number": null, "onset_of_direct_absorption_at_1_per_μm_eV": 2.85, "onset_above_band_gap_eV": 0.24, "onset_of_direct_absorption_at_10_per_μm_eV": 3.15, "direct_absorption_at_589_nm_per_μm": 0, "efficiency_of_an_ideal_solar_cell_0.5_μm_thick_by_direct_absorption_percent": 6.5}, "ground_state": {"method": "r²SCAN", "program": "dft", "energy_above_hull_meV_per_atom": 22, "magnetic_order": "ferromagnetic"}, "notes_on_the_results": {"notes": ["Every transition is moved up by 1.88 eV, which makes the least direct gap 2.61 eV, as in HSE06. That is also its band gap.", "The transition across r²SCAN's least direct gap, at Γ, is forbidden or nearly so: its Kane energy 2|p|²/m is under 0.01 eV. No transition at that point up to 3.0 eV higher has a mean Kane energy of 1 eV.", "Some polarisation reaches 1 per μm at 2.81 eV, and at 2.98 eV all of them do, a spread of 0.16 eV. By axis, it is first reached at 2.87 eV along a, 2.81 eV along b and 2.98 eV along c.", "Up to 10 eV, the mean ε₂, smoothed by 0.1 eV, has peaks of 3.5 at 3.5 eV and 4.6 at 7.3 eV.", "The mean index rises by 0.1154 from 656 to 486 nm, for an Abbe number of 10.4, which doesn't count, since the crystal absorbs at or near those wavelengths.", "Sunlight (AM1.5G) offers 4.9 mA/cm² above the band gap of 2.61 eV, of which a film 500 nm thick on a mirror, with no reflection at its front, absorbs 3.1. With only the radiative loss of a perfect absorber with that gap, a film's efficiency would be 6.5%. That is as uncertain as the absorption near the edge.", "The shift exceeds the gap that it corrects, so the strength of the absorption near the edge is uncertain. Where that absorption is strong, the index is uncertain too, even at long wavelengths. In a magnet one shift for all transitions is crude, and those within an ion's own shell, which colour many such crystals, are missing. With Pu, spin–orbit coupling could lower the edge by anything from almost nothing to about 1.2 eV, and no value from this spectrum is corrected for that. If p, d or f levels of Pu form a band edge, spin–orbit coupling mixes them, which can brighten a weak or forbidden transition, though not one that parity forbids, and can shrink the spread between polarisations. r²SCAN misplaces the f levels of Pu, so the transitions from or to them are unreliable.", "The remaining notes are on the crystal's structure and ground state.", "The ground state's moments on plutonium are the spins alone, without the orbital moments that spin–orbit coupling brings. The real moments on plutonium, and their order, may be quite different, or they may vanish."]}, "run_times": {"this_property": ["HSE06 single point with band energies, 2 runs (20 atoms, 24 k-points, bands at 4 k-points, spin-polarised): 5.5 to 9.4 min each on 16 vCPUs.", "PBEsol+U single point, 2 runs (20 atoms, 8 k-points, spin-polarised): 15 to 26 s each on 4 vCPUs (Intel Xeon).", "PBEsol+U search for the lowest filling of the orbitals (20 atoms, 8 k-points, spin-polarised, light settings): 3.6 min on 4 vCPUs (Intel Xeon).", "r²SCAN single point with independent-particle optics, 2 runs (20 atoms, 256 k-points, spin-polarised): 4.7 min (1 k-point for the optics, 95 empty bands) and 12 min (133 empty bands, k·p interpolation between the k-points) on 16 vCPUs.", "Together these used 8.6 vCPU-hours."]}}